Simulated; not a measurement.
{"formula": "C11H11NO4", "space_group": "P2_1", "property": "band gap", "method": {"name": "HSE06, without phonons or spin–orbit coupling, but for the values that name the coupling", "program": "dft", "known_error": "In our tests on crystals of molecules or rare-gas atoms, HSE06's gap was 2 to 4.6 eV narrower than our G₀W₀'s and 3.8 narrower than one measured band gap, though 0.3 above one edge of absorption."}, "notes": ["Coordinates of k are in the reciprocal axes of the conventional cell."], "values": {"band_gap_eV": 5.35, "gap_type": "indirect", "valence_top_at": "Γ", "conduction_bottom_at": "zone-boundary point k = (0.5, 0, 0)", "least_direct_gap_eV": 5.4, "least_direct_gap_at": "zone-boundary point k = (0.5, 0, 0)", "band_gap_with_spin_orbit_eV": 5.35}, "structure": {"cell": {"a": 8.059, "b": 5.922, "c": 10.663, "beta": 107.33}, "sites": [["C", "2a", 0.0227, 0, 0.3275], ["C", "2a", 0.0277, 0.2263, 0.159], ["C", "2a", 0.1124, 0.3584, 0.2872], ["C", "2a", 0.1603, 0.7954, 0.9058], ["C", "2a", 0.3059, 0.3915, 0.3132], ["C", "2a", 0.3417, 0.1009, -0.0011], ["C", "2a", 0.3633, 0.593, 0.2723], ["C", "2a", 0.3417, 0.9579, 0.657], ["C", "2a", 0.4264, 0.2239, 0.3701], ["C", "2a", 0.398, 0.7569, 0.6158], ["C", "2a", 0.461, 0.1267, 0.7122], ["H", "2a", 0.05, 0.5224, 0.2846], ["H", "2a", 0.0599, 0.2518, 0.4691], ["H", "2a", 0.1, 0.2402, 0.0881], ["H", "2a", 0.2051, 0.9851, 0.6452], ["H", "2a", 0.2694, 0.7237, 0.2286], ["H", "2a", 0.3282, 0.2835, -0.0069], ["H", "2a", 0.3049, 0.6258, 0.5716], ["H", "2a", 0.3845, 0.0681, 0.4049], ["H", "2a", 0.3886, 0.044, 0.1006], ["H", "2a", 0.4289, 0.0428, 0.9455], ["H", "2a", 0.4163, 0.2843, 0.7428], ["O", "2a", 0.0287, 0.9963, 0.2005], ["O", "2a", 0.0149, 0.3315, 0.621], ["O", "2a", 0.1685, 0.0126, 0.9379], ["O", "2a", 0.2828, 0.6693, 0.9244], ["N", "2a", 0.0649, 0.2068, 0.3779]], "relaxed_in": "r²SCAN+rVV10", "starting_structure": "a measured one from the Crystallography Open Database"}, "ground_state": {"method": "r²SCAN+rVV10", "program": "dft", "energy_above_hull_meV_per_atom": 205, "band_gap_eV": 4.53, "magnetic_order": "none"}, "notes_on_the_results": {"notes": ["Spin–orbit coupling doesn't change the gap in r²SCAN on this structure, and so is taken not to change HSE06's.", "The remaining notes are on the crystal's structure and ground state.", "Its volume ends 5% smaller than in the measured structure from which it began. The calculation leaves out thermal and zero-point expansion."]}, "run_times": {"this_property": ["HSE06 single point with band energies (54 atoms, 12 k-points, bands at 7 k-points): 52 s on 16 vCPUs (Intel Xeon).", "r²SCAN single point, 2 runs (54 atoms): 14 s (24 k-points) and 67 s (96 k-points) on 16 vCPUs (Intel Xeon).", "r²SCAN single point with band energies, 3 runs (54 atoms, 24 k-points): from 17 s (bands at 10 k-points) to 39 s (bands at 36 k-points) on 16 vCPUs (Intel Xeon), summing to 87 s.", "r²SCAN+SOC single point with band energies (54 atoms, 24 k-points, with a search for the band edges over many further k-points): 93 s on 16 vCPUs (Intel Xeon).", "Together these used 83 vCPU-minutes.", "Of these, the runs added for a study of the band edges with spin–orbit coupling (methods run: r²SCAN, r²SCAN+SOC) used 70 vCPU-minutes.", "A calculation may also rest on runs that weren't added for it."]}}